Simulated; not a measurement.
{"material": "amorphous SiO₂/largely crystalline HfO₂ with an oxide layer of 75% Rb and 25% Y", "family": "dipole layers between amorphous silica and largely crystalline hafnia", "design": {"dopant": "Rb", "codopant": "Y", "share": 25}, "added_cations_1e14_per_cm2": {"Rb": 5.44, "Y": 1.81}, "method": "Learned potentials made this structure. NEP89 quenched the two films, and PET-MAD relaxed them, and then, with every mass set to 25 u, melted the middle of the stack at 5000 K, held it at 3200 K for 4.5 ps, cooled it to 1400 K in 9 ps and then to 100 K, and relaxed it. r²SCAN at 500 eV (PAW, Γ point, dipole correction) then relaxed it for up to 12 steps, towards 0.12 eV/Å. Atoms tagged 0 stayed where the potentials put them, and those tagged 2 moved as one body. The undoped stacks' and crystalline oxides' values were calculated beforehand in the DFT code, with the same PAW files. A threshold shift is the vacuum step of a blank, which is the same stack with a layer of HfO₂, less this stack's.", "check_against_measurements": "This method missed its check: for six elements, differences between mean shifts were 0.32 V off, where 0.25 was allowed and predicting no change gives 0.44. That supports a large change's direction, and not its size. The other quantities are unchecked. No measured shift was compared for Rb. Measured with Y alone, in other stacks: −0.14 V for 0.1 nm of its oxide, and −0.22 V for 0.7 nm (Zheng et al., IEEE Transactions on Electron Devices, 2022).", "limits": "There is no silicon channel, gate metal or fixed charge, and the layer was put at the interface by hand. The potentials have no explicit long-range electrostatics. PET-MAD's energies favour large dipoles more than r²SCAN's do, so it probably exaggerates differences between layers. The slab's free faces can set its gap. The melt's height is fixed by an assumed volume for each oxide, which the added thickness mostly repeats.", "note": "This is one small glass. Its step scatters from glass to glass by 0.6 to 1.2 V, depending on the layer, so only the mean of many is a prediction. A state's shares are as the DFT code divides it among the atoms, and another division would give other shares.", "zero_of_the_shifts": "The blank only adds HfO₂ to HfO₂, which should shift nothing, yet its vacuum step lies 0.26 ± 0.05 V from that of the stack with no layer, for an unknown cause. So the zero of these shifts is unsure by about that much, and those from the blank were mostly more negative than the measured ones.", "threshold_shift_of_all_cells_V": {"mean": -1.668, "standard_error": 0.107, "cells": 122, "mean_from_the_stack_with_no_layer": -1.406}, "r2SCAN": {"vacuum_step_hafnia_less_silica_eV": 0.421, "slab_gap_eV": 2.595, "highest_filled_state_shares": {"O": 0.94, "Si": 0.04, "Hf": 0.0, "Rb": 0.01, "Y": 0.0}, "lowest_empty_state_shares": {"O": 0.64, "Si": 0.28, "Hf": 0.0, "Rb": 0.07, "Y": 0.01}, "threshold_shift_V": -1.188, "largest_force_left_eV_per_angstrom": 0.297, "dopants": {"Rb": {"effective_coordination_number": 5.53, "oxygen_bond_angstrom": 2.825, "share_of_its_oxygens_on_Si": 0.63, "share_of_its_oxygens_on_Hf": 0.47}, "Y": {"effective_coordination_number": 4.54, "oxygen_bond_angstrom": 2.223, "share_of_its_oxygens_on_Si": 0.44, "share_of_its_oxygens_on_Hf": 0.67}}, "Si_O_Si_bridges": 44, "oxygens_on_one_Si": 8, "O_O_bonds": 0}, "structure_from_the_learned_potentials": {"cell_angstrom": [10.5, 10.5, 30.0], "elements": "O Si Si O O Si Si O O Si O O O O O O Si Si O O O O O Si O O O O O Si O O Si Si Si O O O O O Si O Si O O Si O Si O O O O O O Si Si Si O Si O Si O O O O O Si Si Si O O O O O Hf O O O O O Hf O Hf O Hf O O O O Hf O O O O O Hf O Hf Hf O Hf O O Hf Hf O O O O Hf O O Hf O O Hf Hf O Hf Hf O Hf Hf O O O Hf O O O O Hf O Hf O O Hf Hf O O O O O O Rb O Rb O Y Rb Rb O Rb O O Rb O Y", "tags": "10001001011011011111001100001111101001110010110010011001110010110010011122221221212122121122222112222121121211221221121211111121211221122211111111111111111111", "positions_angstrom": [[1.896, 0.753, 14.98], [0.858, 0.258, 6.86], [0.683, 7.931, 6.512], [0.767, 7.976, 8.143], [2.857, 2.722, 10.789], [5.648, 7.048, 6.767], [1.409, 3.101, 6.926], [3.745, 6.968, 12.94], [6.904, 7.275, 5.715], [2.668, 0.552, 13.583], [9.85, 10.027, 13.007], [8.52, 2.298, 8.388], [4.9, 0.531, 11.244], [3.618, 1.813, 13.109], [2.857, 6.079, 8.232], [1.622, 0.41, 12.298], [2.792, 8.175, 13.594], [4.171, 2.006, 11.568], [9.72, 5.765, 12.039], [2.063, 8.152, 10.01], [10.346, 3.455, 6.667], [1.143, 9.414, 5.978], [9.703, 4.921, 16.944], [0.642, 9.632, 12.099], [4.306, 6.373, 6.111], [8.108, 4.556, 7.166], [7.948, 8.412, 7.799], [8.141, 2.042, 5.915], [7.257, 10.097, 12.404], [6.488, 4.175, 11.005], [7.852, 5.339, 14.068], [1.402, 8.326, 12.682], [4.885, 6.882, 11.724], [8.178, 8.204, 6.179], [6.006, 9.792, 11.346], [1.36, 10.481, 8.383], [1.685, 6.778, 5.985], [0.078, 3.711, 10.568], [6.54, 9.556, 9.832], [3.52, 9.646, 13.533], [8.206, 0.493, 6.468], [6.148, 6.028, 7.915], [9.023, 6.195, 13.502], [6.993, 0.261, 7.563], [2.315, 7.9, 15.078], [8.37, 9.379, 13.433], [1.627, 2.932, 8.512], [8.802, 3.104, 6.991], [0.055, 9.572, 10.558], [5.395, 8.51, 7.496], [6.852, 3.969, 9.417], [8.036, 3.887, 11.532], [4.143, 6.765, 10.321], [9.749, 0.4, 6.983], [2.838, 5.842, 6.638], [1.66, 3.641, 9.991], [9.283, 4.772, 10.829], [5.909, 5.597, 11.652], [6.639, 9.308, 8.232], [1.596, 1.596, 6.292], [0.2, 4.939, 15.702], [2.412, 4.269, 6.353], [5.557, 8.335, 11.865], [5.423, 3.047, 11.516], [9.667, 7.594, 5.989], [8.064, 9.692, 5.474], [2.664, 6.644, 9.712], [0.899, 9.18, 9.234], [7.376, 5.182, 8.484], [8.646, 5.625, 9.56], [10.322, 6.091, 14.555], [2.027, 5.228, 10.343], [4.582, 6.564, 22.715], [4.252, 8.313, 24.526], [3.103, 10.064, 24.1], [7.061, 4.814, 24.48], [10.329, 1.177, 17.001], [9.505, 8.317, 24.523], [7.103, 10.067, 22.52], [0.773, 3.11, 18.761], [0.44, 1.314, 22.994], [6.152, 6.95, 18.762], [5.696, 4.813, 23.002], [8.465, 8.343, 20.643], [3.106, 3.064, 24.098], [1.808, 4.819, 24.476], [3.523, 10.089, 18.862], [7.109, 6.558, 22.518], [3.163, 4.802, 20.133], [7.36, 10.055, 20.406], [4.579, 3.064, 22.707], [4.578, 10.067, 22.715], [9.83, 6.568, 22.71], [1.807, 1.314, 24.466], [9.504, 4.819, 24.526], [2.158, 10.031, 20.404], [3.222, 1.382, 20.704], [8.359, 6.564, 24.103], [5.694, 1.316, 23.005], [9.502, 1.31, 24.522], [8.358, 3.065, 24.108], [5.916, 8.381, 20.896], [1.854, 3.068, 22.514], [2.123, 3.088, 20.312], [1.862, 7.19, 16.965], [7.11, 3.065, 22.522], [3.593, 7.421, 17.766], [9.83, 3.068, 22.718], [0.686, 1.394, 20.824], [9.922, 1.284, 19.2], [9.824, 10.064, 22.705], [7.063, 8.314, 24.472], [9.849, 4.772, 19.056], [1.854, 10.061, 22.513], [1.858, 6.564, 22.514], [7.232, 3.098, 20.347], [7.3, 6.542, 20.366], [4.248, 1.319, 24.526], [4.785, 8.412, 19.138], [3.106, 6.563, 24.101], [8.9, 6.629, 18.89], [4.657, 1.278, 19.263], [2.115, 6.433, 20.472], [8.759, 3.008, 18.822], [0.662, 4.805, 20.803], [0.782, 10.086, 19.011], [0.445, 4.818, 22.999], [1.008, 6.585, 18.78], [1.811, 8.316, 24.47], [8.776, 10.04, 18.768], [0.706, 8.275, 20.857], [8.357, 10.063, 24.102], [7.06, 1.318, 24.481], [9.972, 8.368, 19.212], [3.24, 8.14, 20.47], [4.25, 4.81, 24.521], [0.444, 8.318, 22.995], [5.692, 8.315, 23.002], [8.458, 4.802, 20.508], [5.913, 1.278, 20.916], [6.036, 4.819, 20.868], [0.163, 8.351, 17.006], [8.434, 1.289, 20.611], [8.558, 7.786, 13.281], [8.472, 2.769, 14.102], [1.728, 5.311, 16.26], [7.321, 1.158, 16.911], [6.011, 10.111, 18.825], [10.488, 10.024, 15.735], [2.146, 4.627, 13.187], [4.73, 4.818, 17.879], [0.469, 3.477, 15.068], [7.704, 7.009, 16.452], [8.312, 9.874, 14.953], [6.041, 2.679, 18.763], [8.797, 1.25, 10.512], [3.24, 2.443, 18.276], [1.571, 2.442, 16.8]]}, "structure_after_r2SCAN": {"cell_angstrom": [10.5, 10.5, 30.0], "elements": "O Si Si O O Si Si O O Si O O O O O O Si Si O O O O O Si O O O O O Si O O Si Si Si O O O O O Si O Si O O Si O Si O O O O O O Si Si Si O Si O Si O O O O O Si Si Si O O O O O Hf O O O O O Hf O Hf O Hf O O O O Hf O O O O O Hf O Hf Hf O Hf O O Hf Hf O O O O Hf O O Hf O O Hf Hf O Hf Hf O Hf Hf O O O Hf O O O O Hf O Hf O O Hf Hf O O O O O O Rb O Rb O Y Rb Rb O Rb O O Rb O Y", "tags": "10001001011011011111001100001111101001110010110010011001110010110010011122221221212122121122222112222121121211221221121211111121211221122211111111111111111111", "positions_angstrom": [[1.628, 0.805, 14.862], [0.858, 0.258, 6.86], [0.683, 7.931, 6.512], [0.767, 7.976, 8.143], [2.831, 2.768, 10.798], [5.648, 7.048, 6.767], [1.409, 3.101, 6.926], [3.714, 7.008, 12.879], [6.904, 7.275, 5.715], [2.528, 0.567, 13.559], [9.783, 10.085, 12.926], [8.52, 2.298, 8.388], [4.812, 0.562, 11.194], [3.553, 1.798, 13.113], [2.857, 6.079, 8.232], [1.602, 0.386, 12.193], [2.726, 8.16, 13.593], [4.125, 2.033, 11.581], [9.715, 5.855, 11.895], [2.076, 8.18, 9.998], [10.346, 3.455, 6.667], [1.143, 9.414, 5.978], [9.194, 4.901, 16.515], [0.583, 9.631, 12.075], [4.306, 6.373, 6.111], [8.108, 4.556, 7.166], [7.948, 8.412, 7.799], [8.141, 2.042, 5.915], [7.181, 10.228, 12.31], [6.472, 4.194, 11.004], [7.732, 5.483, 13.812], [1.338, 8.336, 12.688], [4.868, 6.924, 11.691], [8.178, 8.204, 6.179], [5.937, 9.848, 11.303], [1.36, 10.481, 8.383], [1.685, 6.778, 5.985], [0.059, 3.741, 10.512], [6.485, 9.569, 9.806], [3.396, 9.661, 13.63], [8.206, 0.493, 6.468], [6.148, 6.028, 7.915], [8.914, 6.344, 13.273], [6.993, 0.261, 7.563], [2.33, 7.664, 15.039], [8.293, 9.451, 13.293], [1.627, 2.932, 8.512], [8.802, 3.104, 6.991], [0.009, 9.529, 10.528], [5.395, 8.51, 7.496], [6.852, 3.969, 9.417], [8.028, 3.921, 11.512], [4.152, 6.802, 10.272], [9.749, 0.4, 6.983], [2.838, 5.842, 6.638], [1.648, 3.669, 9.984], [9.264, 4.786, 10.781], [5.881, 5.628, 11.598], [6.639, 9.308, 8.232], [1.596, 1.596, 6.292], [-0.26, 4.941, 15.325], [2.412, 4.269, 6.353], [5.511, 8.393, 11.843], [5.398, 3.068, 11.544], [9.667, 7.594, 5.989], [8.064, 9.692, 5.474], [2.663, 6.665, 9.704], [0.899, 9.18, 9.234], [7.376, 5.182, 8.484], [8.626, 5.648, 9.515], [10.157, 6.311, 14.379], [2.014, 5.259, 10.333], [3.992, 6.617, 22.255], [3.662, 8.366, 24.066], [2.513, 10.117, 23.64], [6.47, 4.867, 24.02], [9.702, 1.498, 16.593], [8.915, 8.37, 24.063], [6.513, 10.12, 22.061], [0.267, 3.173, 18.401], [-0.151, 1.367, 22.534], [5.537, 7.042, 18.293], [5.106, 4.866, 22.542], [7.885, 8.401, 20.183], [2.516, 3.116, 23.638], [1.218, 4.872, 24.016], [2.934, 10.084, 18.401], [6.519, 6.611, 22.059], [2.616, 4.838, 19.749], [6.79, 10.119, 19.964], [3.989, 3.117, 22.247], [3.988, 10.119, 22.256], [9.24, 6.62, 22.25], [1.217, 1.367, 24.006], [8.914, 4.872, 24.067], [1.528, 10.12, 19.912], [2.632, 1.457, 20.175], [7.769, 6.617, 23.643], [5.104, 1.369, 22.545], [8.912, 1.363, 24.062], [7.768, 3.118, 23.648], [5.364, 8.409, 20.459], [1.264, 3.121, 22.054], [1.547, 3.193, 19.983], [1.284, 7.001, 16.71], [6.519, 3.117, 22.062], [2.756, 7.183, 17.925], [9.24, 3.121, 22.258], [0.106, 1.354, 20.356], [9.341, 1.389, 18.735], [9.234, 10.117, 22.245], [6.473, 8.366, 24.012], [9.294, 4.841, 18.689], [1.264, 10.114, 22.053], [1.268, 6.616, 22.054], [6.66, 3.144, 19.893], [6.693, 6.576, 19.909], [3.658, 1.371, 24.066], [4.172, 8.446, 18.833], [2.516, 6.616, 23.641], [8.263, 6.662, 18.434], [4.09, 1.303, 18.774], [1.631, 6.538, 19.99], [8.203, 3.092, 18.415], [0.115, 4.851, 20.402], [0.241, 10.174, 18.318], [-0.145, 4.871, 22.539], [0.304, 6.467, 18.439], [1.221, 8.369, 24.01], [8.226, 10.089, 18.275], [0.137, 8.394, 20.326], [7.767, 10.116, 23.642], [6.47, 1.371, 24.021], [9.353, 8.381, 18.767], [2.677, 8.305, 20.243], [3.66, 4.863, 24.061], [-0.147, 8.37, 22.535], [5.102, 8.368, 22.542], [7.898, 4.869, 20.118], [5.329, 1.328, 20.45], [5.454, 4.87, 20.356], [-0.333, 8.19, 16.652], [7.861, 1.332, 20.147], [8.427, 7.889, 12.934], [7.964, 2.899, 14.278], [1.271, 5.086, 16.048], [6.61, 0.915, 16.433], [5.421, 10.117, 18.407], [10.198, 10.149, 15.852], [2.047, 4.726, 13.17], [4.235, 4.828, 17.492], [-0.018, 3.586, 14.5], [7.184, 7.143, 16.034], [8.146, 9.818, 14.826], [5.535, 2.656, 18.279], [8.856, 1.317, 10.554], [2.817, 2.43, 17.63], [1.093, 2.658, 16.429]]}, "run_times": ["melt and quench of 2 cells with the learned potential PET-MAD, 64 runs (158 atoms): 3,027 to 5,849 s each on 4 vCPUs (AMD EPYC).", "r²SCAN relaxation, 123 runs (158 atoms): 144 to 1,060 s each on 16 vCPUs (AMD EPYC, Intel Xeon).", "HSE06 single point, 4 runs (158 atoms): 428 to 952 s each on 16 vCPUs (AMD EPYC, Intel Xeon)."]}